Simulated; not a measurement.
{"formula": "Cs2PuBr4", "space_group": "I4/mmm", "property": "magnetic ordering temperature, exchange couplings and magnons", "method": {"name": "r²SCAN+U (U = 1 eV on Pu) fit to collinear orders' energies, with a classical Monte Carlo", "program": "The DFT code and UppASD 6.0.2", "known_error": "Our tests had too few crystals with such spins to give its error."}, "notes": ["These values belong to the calculated collinear order, which may well not be the real one, and another order would have others.", "The couplings are from the energies of collinear orders, with the relaxed crystal held. 12 runs were made, in cells of up to 28 atoms. The k-meshes have 24 to 36 points. The order's distortion, which is averaged out of the structure, is left out of these runs too. It lowers the calculated order, so the model can understate that order's stability and its ordering temperature.", "The Curie–Weiss temperature is much rougher than an ordering temperature, and can have the wrong sign where couplings compete.", "With the same couplings, quantum spins S would have mean-field and Curie–Weiss temperatures (S + 1)/S times as large as these classical ones.", "With a U the couplings and magnons may still be too strong. Classical spins order too low, which can hide that in the temperature.", "The remaining notes are on the crystal's structure and ground state.", "In our tests, r²SCAN+U put plutonium's dihalides, Pu₂Cl₅ and Pu₂Br₅ 40 to 110 meV per atom below mixtures of the metal and the trihalide. That is doubtful, since a study of the phase diagram of Pu and PuCl₃ found no lower chloride (Los Alamos report LADC-5728).", "With spin–orbit coupling a gap in r²SCAN+U is usually too narrow, so it needn't be nearer the real one than the gap without.", "r²SCAN+U can choose the wrong magnetic order, or give one to a crystal that really has none."], "caution": "Some of these results are doubtful; see the notes after them.", "values": {"curie_temperature_K": null}, "structure": {"cell": {"a": 5.91, "c": 18.163}, "sites": [["Cs", "4e", 0, 0, 0.3611], ["Pu", "2a", 0, 0, 0], ["Br", "4c", 0, 0.5, 0], ["Br", "4e", 0, 0, 0.1649]], "relaxed_in": "r²SCAN+U (U = 1 eV on Pu)", "starting_structure": "a calculated one from the Alexandria database"}, "ground_state": {"method": "r²SCAN+U", "program": "dft", "energy_above_hull_meV_per_atom": 6, "magnetic_order": "ferromagnetic", "kind_of_order_is_decided_in_this_method": false}, "notes_on_the_results": {"notes": ["Because of the f moments of Pu, none of the figures below is given as a value.", "They are fitted to E = −Σ J e·e over pairs of unit vectors, so a positive J favours parallel spins. There are 3 couplings, out to 10.0 Å, which take in those of longer bonds. Of the couplings, 2 are too small to tell from none, and taken as none. The fit misses the energies by 0.45 meV per spin, where those energies span 21 meV per spin. So large a misfit could hide weak couplings that matter, so the results are rough. The spins are Pu 6.0 μB, by the orders' net moments. Spin–orbit coupling is left out, and the functional describes the f moments of Pu badly, so what follows may be far from the truth.", "The chief couplings in meV, each with the first atom's number of such neighbours: Pu–Pu +5.23 (4 at 5.91 Å).", "All of one atom's couplings add up to: Pu +20.9 meV.", "In the model this order is stable against every small turn, so no spiral, canting or other order lies lower.", "In a classical Monte Carlo (UppASD) it orders at 34 K, against 81 K in mean field. In one direction its order has next to no stiffness, since its layers or chains are hardly coupled or since couplings cancel, and a lone layer or chain of such spins never quite orders. So the Monte Carlo's figure is only an estimate: the temperature at which the order spreads across the finite sample that was simulated, or across one of its layers. Whether and where the real crystal orders would depend on its anisotropy and on quantum fluctuations, which are left out. The Curie–Weiss temperature is +81 K for these classical spins.", "Magnons, by UppASD's linear spin-wave theory without anisotropy: their band is 14 meV wide, and some spins twist almost freely, at least in one direction, so no stiffness is given for the long waves.", "The remaining notes are on the crystal's structure and ground state.", "The lowest calculated mixture of competing phases rests on the fitted energy of Pu, with which that metal's compounds can be off by 1 eV for each of its atoms. Alloys and other metal-rich compounds of Pu are left out in r²SCAN+U, and one of them might lower the mixture.", "The ground state's moments on plutonium are the spins alone, without the orbital moments that spin–orbit coupling brings. The real moments on plutonium, and their order, may be quite different, or they may vanish.", "The magnetic order is undecided, since the lowest states are too close to rank with confidence.", "An order of the f orbitals shifts atoms by up to 0.07 Å, which is averaged out in the structure that is given."]}, "run_times": {"this_property": ["r²SCAN+U single point, 8 runs (spin-polarised): from 20 s (14 atoms, 36 k-points) to 7.0 min (28 atoms, 24 k-points) on 16 vCPUs, summing to 22 min.", "r²SCAN+U single point, 4 runs (14 atoms, spin-polarised): from 2.3 min to 6.3 min (both of those: 36 k-points) on 4 vCPUs (Intel Xeon), summing to 16 min.", "UppASD, classical Heisenberg Monte Carlo temperature scan with the model's ground state and spin waves (1 spin and 2 couplings per cell, supercells of some thousands of spins): 42 s on 16 vCPUs (AMD EPYC).", "Together these used 7.1 vCPU-hours."]}}